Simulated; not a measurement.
{"formula": "RbCoF3", "space_group": "Pm-3m", "property": "the optical frequencies, with the atoms that move in each", "method": {"name": "lattice dynamics at Γ, starting from the crystal as relaxed in r²SCAN0", "program": "our DFT code", "run_in": "r²SCAN0", "as_run": ["Our DFT code calculated the vibrations at Γ from displacements in r²SCAN0, for the relaxed crystal, in its magnetic order and averaged over that order's domains. The force constants come from a coarser k-mesh than usual, on which soft polar vibrations come out too soft."], "in_general": "The harmonic frequencies at the zone centre of the primitive cell are calculated in the ground state's own method and magnetic order, for a metal or an insulator. They leave out the longitudinal shift, anharmonicity and the rest of the zone, so they can't show that a crystal is stable. Against 15 or more crystals' measurements, r²SCAN's and HSE06's highest frequency was typically 2 or 3% off, more if soft. Our DFT code gives the force constants, or VASP the forces on displaced atoms, from which our own scripts take them. The scripts impose the crystal's symmetry and the acoustic sum rule, and find the modes."}, "structure": {"cell": {"a": 4.099}, "sites": [["Rb", "1a", 0, 0, 0], ["Co", "1b", 0.5, 0.5, 0.5], ["F", "3c", 0, 0.5, 0.5]], "relaxed_in": "r²SCAN0", "starting_structure": "a calculated one from the Materials Cloud three-dimensional crystals database, as copied in the data set Massive Atomic Diversity"}, "values": {"lowest_optical_vibration_at_Γ_in_cm⁻¹": 128, "highest_vibration_at_Γ_without_the_longitudinal_shift_in_cm⁻¹": 401}, "notes_on_the_results": {"notes": ["Our DFT code calculated the vibrations at Γ from displacements in r²SCAN0, for the relaxed crystal, in its magnetic order and averaged over that order's domains. The force constants come from a coarser k-mesh than usual, on which soft polar vibrations come out too soft.", "Optical vibrations at Γ in cm⁻¹, each with the element that has the largest share of its kinetic energy: 128 (×3, 57% Rb), 200 (×3, 100% F), 236 (×3, 70% F), 401 (×3, 86% F).", "Each element's frequency in cm⁻¹, if one of its atoms moved in every primitive cell, all in step, with the other atoms held, as a root mean square over sites and directions: Rb 99, Co 207 and F 271. The root mean square of all the frequencies at Γ, with the three acoustic ones as zero, is 234 cm⁻¹."]}, "run_times": {"this_calculation": ["Our DFT code, r²SCAN0 finite-difference Γ-point phonons with their ground state (10 atoms, 3×3×3 k-mesh, spin-polarised): 22 min on 16 vCPUs (AMD EPYC)."]}}